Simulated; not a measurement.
{"formula": "Sc3Pd12Ga", "space_group": "P4/mmm", "property": "plasma frequency and Fermi velocity", "method": {"name": "r²SCAN", "program": "The DFT code and BoltzTraP2 26.3.1", "known_error": "In our tests on 28 metals, its plasma frequencies missed the measured ones by 13% in the median and were mostly too high, most of all in the magnets Fe and FeSn, at 1.7 and 2.6 times the measured."}, "notes": ["BoltzTraP2 interpolated the bands from 1356 irreducible k-points. The sums over the Fermi surface are at 300 K, without spin–orbit coupling. The plasma frequency is Drude's, unscreened. All electrons are taken to have one mean free path λ, which isn't calculated. Correlations that make electrons heavier are left out."], "values": {"plasma_frequency_eV": 3.7, "rms_fermi_velocity_1e5_m_per_s": 3.44, "resistivity_times_mean_free_path_1e-16_ohm_m2": 14.5, "lowest_plasma_frequency_eV": 2.94, "highest_plasma_frequency_eV": 4.03, "resistivity_times_mean_free_path_along_best_axis_1e-16_ohm_m2": 12.7, "resistivity_times_mean_free_path_along_worst_axis_1e-16_ohm_m2": 20.2}, "structure": {"cell": {"a": 3.964, "c": 15.714}, "sites": [["Sc", "1a", 0, 0, 0], ["Sc", "2g", 0, 0, 0.254], ["Pd", "1c", 0.5, 0.5, 0], ["Pd", "1d", 0.5, 0.5, 0.5], ["Pd", "2h", 0.5, 0.5, 0.2534], ["Pd", "4i", 0, 0.5, 0.1266], ["Pd", "4i", 0, 0.5, 0.3804], ["Ga", "1b", 0, 0, 0.5]], "relaxed_in": "r²SCAN", "starting_structure": "a calculated one from the Alexandria database"}, "ground_state": {"method": "r²SCAN", "program": "dft", "energy_above_hull_meV_per_atom": 11, "magnetic_order": "none"}, "notes_on_the_results": {"notes": ["The plasma frequency is 4.03 eV in the ab plane and 2.94 along c, with a root mean square of 3.70. On their own k-mesh, these sums have 0.69 states per eV and atom at the Fermi level.", "The resistivity times λ is 12.7 × 10⁻¹⁶ Ω m² in the ab plane and 20.2 along c, with a harmonic mean of 14.5."]}, "run_times": {"this_property": ["r²SCAN single point with band energies, 11 runs (16 atoms, 196 k-points): from 9 s (bands at 44 k-points) to 50 s (bands at 320 k-points) on 16 vCPUs, summing to 5.6 min.", "BoltzTraP2, band interpolation and Boltzmann transport, 5 runs (16 atoms): from 5 s (11 bands, 44 irreducible k-points) to 21 s (11 bands, 1,356 irreducible k-points) on 4 vCPUs (AMD EPYC), summing to 44 s.", "Together these used 93 vCPU-minutes."]}}